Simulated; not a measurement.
{"formula": "Sc4In3Sn", "space_group": "Pmma", "property": "magnetic ordering temperature, exchange couplings and magnons", "method": {"name": "r²SCAN linear response, with a classical Monte Carlo", "program": "The DFT code and UppASD 6.0.2"}, "notes": ["The spins are turned slightly, with all the electrons free to relax, and the energy is mapped on E = −Σ J e·e over pairs of unit vectors, so a positive J favours parallel spins.", "The model leaves out anisotropy, which can hold a collinear order against a small gain.", "The Curie–Weiss temperature is much rougher than an ordering temperature, and can have the wrong sign where couplings compete.", "A coupling's neighbours are the number of such pairs that an atom of its first site has, on average.", "An element's sites are numbered as they come in the structure.", "The values leave out spin–orbit coupling.", "The remaining notes are on the crystal's structure and ground state.", "r²SCAN can give a metal moments that are too large, or that the real one lacks, and can choose the wrong order."], "caution": "Some of these results are doubtful; see the notes after them.", "structure": {"cell": {"a": 10.299, "b": 6.459, "c": 5.378}, "sites": [["Sc", "4g", 0, 0.2502, 0], ["Sc", "4k", 0.25, 0.2505, 0.3507], ["In", "2c", 0, 0, 0.5], ["In", "2e", 0.25, 0, 0.8543], ["In", "2f", 0.25, 0.5, 0.8604], ["Sn", "2d", 0, 0.5, 0.5]], "relaxed_in": "r²SCAN", "starting_structure": "a calculated one from the Alexandria database"}, "values": {"curie_temperature_K": null, "mean_field_temperature_K": null, "curie_weiss_temperature_K": 383, "model_keeps_the_order": false, "magnon_bandwidth_meV": null, "mean_spins_with_what_they_induce_μB": {"Sc1": 0.66, "Sc2": 0.6}, "chief_couplings": [{"pair": "Sc1–Sc2", "distance_Å": 3.19, "neighbours": 2, "J_meV": 33.6}, {"pair": "Sc1–Sc2", "distance_Å": 4.34, "neighbours": 2, "J_meV": 4.0}, {"pair": "Sc1–Sc2", "distance_Å": 4.54, "neighbours": 4, "J_meV": -9.3}, {"pair": "Sc1–Sc1", "distance_Å": 3.23, "neighbours": 2, "J_meV": 27.7}, {"pair": "Sc2–Sc2", "distance_Å": 3.23, "neighbours": 2, "J_meV": 30.4}, {"pair": "Sc2–Sc2", "distance_Å": 6.28, "neighbours": 8, "J_meV": {"from": -3.0, "to": -1.6}}, {"pair": "Sc2–Sc2", "distance_Å": 6.46, "neighbours": 2, "J_meV": 6.4}]}, "ground_state": {"method": "r²SCAN", "program": "dft", "energy_above_hull_meV_per_atom": 62, "magnetic_order": "ferromagnetic", "kind_of_order_is_decided_in_this_method": false}, "notes_on_the_results": {"notes": ["In this calculation it is a metal.", "All of one atom's couplings add up to: Sc1 +93.0, Sc2 +107 meV. The model fades them out between 12 and 24 Å, and each sum is of the faded ones, though the chief couplings are given whole.", "Cooled in UppASD, the model ends in a spiral with a period of about 38 Å, 0.73 meV per spin below this order. That gain is 1.4% of the cooled state's energy. In that state the Sc1–Sc2 pairs at 4.34 Å that are parallel in this order have a mean cosine of +0.49, and the Sc2–Sc2 pairs at 6.28 Å that are parallel in this order have a mean cosine of +0.48.", "In a classical Monte Carlo (UppASD) the cooled state orders at 200 K, against 401 K in mean field. Since that state isn't the collinear order that was calculated, neither of its temperatures is given as a value. Moments this small change their size as they turn, which the model leaves out, so the temperatures may be wrong by a factor of two or more.", "The response is on a k-mesh of 256 points, with a smearing of 0.1 eV.", "A metal's distant couplings converge slowly. In our test on 142 metals of up to 16 atoms, by the force theorem, a k-mesh 1.5 times as fine, with the couplings faded out by 36 Å, changed the mean-field temperature by a median 1%. It changed those stiffnesses and magnon speeds that we would give as values by a median 3%, and one in ten by over 14%, and it reversed the order's stability against small turns in 9 of the metals.", "The remaining notes are on the crystal's structure and ground state.", "The magnetic order is undecided, since the lowest states are too close to rank with confidence."]}, "run_times": {"this_property": ["r²SCAN single point (16 atoms, 48 k-points, spin-polarised, light settings): 11 s on 4 vCPUs (AMD EPYC).", "r²SCAN single point with exchange couplings (16 atoms, 256 k-points, spin-polarised): 17 min on 16 vCPUs (Intel Xeon).", "UppASD, classical Heisenberg Monte Carlo temperature scan with the model's ground state (8 spins and 5,152 couplings per cell, supercells of some thousands of spins): 7.6 min on 4 vCPUs (AMD EPYC).", "Together these used 5.2 vCPU-hours."]}}